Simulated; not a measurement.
{"formula": "Ca2MgPt3Zn4", "space_group": "P-4m2", "property": "Bader charges", "method": {"name": "r²SCAN, with Bader's analysis of the density", "program": "our DFT code", "known_error": "In our tests on over 100 crystals, our DFT code's and VASP's mean charges of an element differed by 0.01 e in the median, and by about 0.3 e at most, in perchlorates, where our DFT code's match a calculation with all the electrons."}, "notes": ["Sites are numbered by element in the order of the structure's list, and are given only where an element's atoms differ by 0.05 e or more.", "A Bader charge is not an oxidation state: in a salt it's usually smaller, and in an alloy it also counts how the atoms share the space.", "Our own script averages the atoms' charges, and gives any maximum of the density on a bond between two like atoms of a non-metal or metalloid to those atoms.", "Electrons between the atoms, as in an electride, count as an atom's unless the density has a maximum there.", "The values leave out spin–orbit coupling."], "values": {"mean_charges_e": {"Ca": 1.43, "Mg": 1.53, "Pt": -1.53, "Zn": 0.04}, "charges_of_unlike_sites_e": {"Pt1": -1.73, "Pt2": -1.42, "Zn1": 0.37, "Zn2": 0.38, "Zn3": -0.28}, "mean_basin_volumes_Å3": {"Ca": 13.6, "Mg": 6.5, "Pt": 28.7, "Zn": 17.0}}, "structure": {"cell": {"a": 4.012, "c": 11.665}, "sites": [["Ca", "2g", 0, 0.5, 0.2673], ["Mg", "1a", 0, 0, 0], ["Pt", "1b", 0.5, 0.5, 0], ["Pt", "2g", 0, 0.5, 0.6383], ["Zn", "1c", 0.5, 0.5, 0.5], ["Zn", "1d", 0, 0, 0.5], ["Zn", "2g", 0, 0.5, 0.8526]], "relaxed_in": "r²SCAN", "starting_structure": "a calculated one from the Alexandria database"}, "ground_state": {"method": "r²SCAN", "program": "our DFT code", "energy_above_hull_meV_per_atom": 60, "magnetic_order": "none"}, "run_times": {"this_property": ["Our DFT code, r²SCAN single point with Bader charges (10 atoms, 432 k-points): 33 s on 4 vCPUs (AMD EPYC)."]}}